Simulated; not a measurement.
{"reaction": "ReCp(CO)2(NMe3) → ReCp(CO)(NMe3) + CO", "what": "Loss of CO from dicarbonyl(cyclopentadienyl)(trimethylamine)rhenium as a neutral molecule, in the gas", "ligands": {"Cp": "cyclopentadienyl", "CO": "carbonyl", "NMe3": "trimethylamine"}, "about": "Each species is calculated as one uncharged molecule in vacuum, in its lowest form found, whatever its form in a real solid, liquid or vapour. Molecules are chosen to fill series, and some have never been made.", "series": ["Loss of CO from ReCp(CO)2Z (Z neutral) as a neutral molecule, in the gas"], "method": {"program": "The DFT code, in Gaussian basis sets, with all electrons and scalar relativity (X2C).", "structures": "Shapes, conformers and spins were searched with the learned potential OrbMol-v2. The lowest few of each spin were then relaxed in PBE0-D3(BJ), which also gave the harmonic vibrations. That used x2c-TZVPPall on C and H, and the energies' basis on other atoms.", "energies": "Single points on those structures, each with a search for lower electronic states, in x2c-TZVPPall (quadruple zeta from K on) with added diffuse functions, and with no counterpoise correction. Open shells are unrestricted, and so is a singlet where that lowers it. Each species has the spin that is lowest in ωB97M-V, which is the main method. ωB97M(2) is a double hybrid. Its second-order term can fail badly for a partly filled d shell, above all in the first row.", "CCSD(T)": "On restricted Hartree–Fock orbitals, in x2c-TZVPPall, plus MP2's change on going to x2c-QZVPPall with added diffuse functions. Hf to Hg instead have cc-pwCVTZ-PP and cc-pwCVQZ-PP, with core potentials. The valence is correlated, with any shells just under it, and the rest is frozen. It isn't extrapolated to a complete basis.", "thermal_terms": "An ideal gas at 1 bar, of rigid rotors with PBE0-D3(BJ)'s unscaled harmonic vibrations. The entropy of modes under about 100 cm⁻¹ is damped by Grimme's formula. Only one conformer counts, so entropies and free energies of floppy molecules are rough. All the methods share these terms, and the spin–orbit shift.", "charges_and_bond_orders": "Intrinsic charges and spin populations come from the DFT code's own form of intrinsic atomic orbitals, and bond orders are Wiberg–Mayer indices in similar orbitals.", "spin_orbit_coupling": "Its shift is that of self-consistent two-component PBE0, in a triple-zeta basis with spin–orbit core potentials on heavy atoms. A light degenerate radical has its first-order lowering instead, and a free F, Cl or Br atom has its hydride's shift plus that lowering (an atom's from the DFT code's built-in PBE atom)."}, "check_against_measurements": "This reaction counts as unchecked, as the check had too few cases like it. On 25 measured binding enthalpies of neutral ligands (mostly CO on transition metals, and amines and ethers on group 13), ωB97M-V is off by a mean of 13 kJ/mol (12%), and misses the marks that were set beforehand.", "check_of_the_search": "Of 139 random reactions that were searched again, with 2.5 times the effort and other random starts, 0 of 263 species and 2 of 32 saddles came out over 4 kJ/mol lower. The largest fall in a barrier was 41 kJ/mol (13%). The reaction enthalpies moved by a mean of 0.1 kJ/mol (0.04%). That leaves out 1 whose repeat hadn't ended.", "products_less_reactants": {"enthalpy_at_298_K_kJ_per_mol": {"ωB97M-V": 263.0, "PBE0-D3(BJ)": 291.6, "r²SCAN-D4": 299.7, "ωB97M(2)": 271.1, "CCSD(T)": 256.8}, "agreement": "The 5 values agree on its sign. They span 43 kJ/mol, or 16% of ωB97M-V's.", "its_parts_kJ_per_mol": {"ωB97M-V electronic energy": 276.0, "spin–orbit shift": -3.5, "PBE0-D3(BJ) zero-point energy": -14.4, "heating to 298 K": 4.9}, "PBE0-D3(BJ)_entropy_at_298_K_J_per_mol_K": 175, "ωB97M-V_Gibbs_energy_at_1_bar_kJ_per_mol": {"298 K": 211, "500 K": 175, "700 K": 140}, "D3(BJ)_dispersion's_part_of_PBE0's_value_kJ_per_mol": 15.0}, "the_broken_bond_in_PBE0-D3(BJ)": {"ligand": "CO", "distances_Å": {"Re–C": 1.88}, "bond_order": 1.32, "relaxed_force_constant_N_per_m": 422, "ligand's_intrinsic_charge_e": -0.23, "ligand's_Bader_charge_e": -0.44, "electronic_energy_to_part_the_unrelaxed_fragments_kJ_per_mol": 362, "their_relaxation_afterwards_kJ_per_mol": {"the rest": -49, "the ligand": -8}}, "ceilings_on_the_rate": {"method": "A rough ceiling, as no path was searched: the equilibrium constant, times the rate at which the two products would rejoin if every collision of hard spheres 5 Å across did so, and at most kT/h. A barrier to rejoining, a change of spin or the need to line up makes the real rate lower, perhaps by powers of ten. It's the forward rate alone, in the high-pressure limit, so a small molecule at a reactor's pressure can be far slower, and a surface far faster. The rates aren't checked against measurements, and an error of 10 kJ/mol changes one 8-fold at 300 °C. The methods share their entropies, whose error can be tenfold too, and isn't in the spread.", "200 °C": {"log10_of_the_rate_per_s": {"ωB97M-V": -10.0, "PBE0-D3(BJ)": -13.2, "r²SCAN-D4": -14.1, "ωB97M(2)": -10.9, "CCSD(T)": -9.3}, "spread_across_methods_in_powers_of_ten": 4.7, "in_ωB97M-V": {"set_by": "the products' parting", "ΔH_kJ_per_mol": 263, "log10_of_the_prefactor_of_exp(−ΔH/RT)_per_s": 19.0}}, "300 °C": {"log10_of_the_rate_per_s": {"ωB97M-V": -5.0, "PBE0-D3(BJ)": -7.6, "r²SCAN-D4": -8.3, "ωB97M(2)": -5.7, "CCSD(T)": -4.4}, "spread_across_methods_in_powers_of_ten": 3.9, "in_ωB97M-V": {"set_by": "the products' parting", "ΔH_kJ_per_mol": 262, "log10_of_the_prefactor_of_exp(−ΔH/RT)_per_s": 18.9}}, "400 °C": {"log10_of_the_rate_per_s": {"ωB97M-V": -1.5, "PBE0-D3(BJ)": -3.7, "r²SCAN-D4": -4.3, "ωB97M(2)": -2.1, "CCSD(T)": -1.0}, "spread_across_methods_in_powers_of_ten": 3.3, "in_ωB97M-V": {"set_by": "the products' parting", "ΔH_kJ_per_mol": 261, "log10_of_the_prefactor_of_exp(−ΔH/RT)_per_s": 18.8}}}, "species": [{"species": "ReCp(CO)2(NMe3)", "name": "dicarbonyl(cyclopentadienyl)(trimethylamine)rhenium", "formula": "C10H14NO2Re", "spin": "singlet", "spins_tried": ["singlet", "triplet", "quintet"], "starts_relaxed": {"by the learned potential": 46, "by DFT, until clearly higher": 5}, "in_PBE0-D3(BJ)": {"bonds_to_the_centre": [{"ligand": "Cp", "count": 1, "binds": "by 5 of its 5 possible donor atoms", "distances_Å": {"Re–C": [2.227, 2.228, 2.309, 2.309, 2.325]}, "sum_of_those_bonds'_orders": 1.41, "ligand's_intrinsic_charge_e": -0.37}, {"ligand": "CO", "count": 2, "distances_Å": {"Re–C": 1.88}, "bond_order": 1.32, "relaxed_force_constant_N_per_m": 422, "ligand's_intrinsic_charge_e": -0.23}, {"ligand": "NMe3", "count": 1, "distances_Å": {"Re–N": 2.239}, "bond_order": 0.39, "relaxed_force_constant_N_per_m": 149, "ligand's_intrinsic_charge_e": 0.26}], "angles_degrees": {"C–Re–C": [90], "C–Re–Cp": [124], "C–Re–N": [92], "Cp–Re–N": [125]}, "centre's_charge_e": {"intrinsic": 0.56, "Bader": 1.18}, "dipole_moment_D": 5.93, "highest_filled_level_eV": -5.38, "orbital_gap_eV": 4.92, "zero_point_energy_kJ_per_mol": 594.1, "entropy_at_298_K_J_per_mol_K": 500, "strongest_harmonic_infrared_bands_[cm⁻¹,km/mol]": [[875, 41], [1497, 43], [1960, 1191], [2021, 976], [3022, 167]], "atoms_Å": "Re 0.000 0.000 0.000; C -0.499 2.063 0.676; C 0.889 1.890 0.985; C 0.978 0.842 1.934; C -0.322 0.384 2.254; C -1.244 1.137 1.457; H -0.912 2.802 0.009; H 1.709 2.465 0.588; H 1.896 0.467 2.364; H -0.573 -0.373 2.980; H -2.319 1.053 1.483; C -1.367 -1.238 -0.360; O -2.269 -1.951 -0.530; C 0.019 0.484 -1.816; O -0.001 0.866 -2.913; C 1.344 -2.360 -1.521; N 1.589 -1.545 -0.320; C 2.903 -0.901 -0.479; C 1.652 -2.457 0.833; H 0.388 -2.869 -1.426; H 2.143 -3.103 -1.638; H 1.315 -1.717 -2.397; H 2.875 -0.242 -1.343; H 3.684 -1.658 -0.619; H 3.131 -0.311 0.406; H 2.441 -3.205 0.685; H 0.692 -2.957 0.945; H 1.861 -1.891 1.737"}}, {"species": "ReCp(CO)(NMe3)", "name": "carbonyl(cyclopentadienyl)(trimethylamine)rhenium", "formula": "C9H14NORe", "spin": "singlet", "spins_tried": ["singlet", "triplet", "quintet"], "electronic_energies_of_other_low_spins_over_this_one_kJ_per_mol": {"triplet": {"ωB97M-V": 25.4, "PBE0-D3(BJ)": 27.3, "r²SCAN-D4": 26.0, "ωB97M(2)": 48.1}}, "starts_relaxed": {"by the learned potential": 74, "by DFT, until clearly higher": 6}, "in_PBE0-D3(BJ)": {"bonds_to_the_centre": [{"ligand": "Cp", "count": 1, "binds": "by 5 of its 5 possible donor atoms", "distances_Å": {"Re–C": [2.169, 2.17, 2.193, 2.254, 2.254]}, "sum_of_those_bonds'_orders": 2.13, "ligand's_intrinsic_charge_e": -0.31}, {"ligand": "CO", "count": 1, "distances_Å": {"Re–C": 1.873}, "bond_order": 1.42, "relaxed_force_constant_N_per_m": 402, "ligand's_intrinsic_charge_e": -0.28}, {"ligand": "NMe3", "count": 1, "distances_Å": {"Re–N": 2.197}, "bond_order": 0.38, "relaxed_force_constant_N_per_m": 153, "ligand's_intrinsic_charge_e": 0.23}], "angles_degrees": {"C–Re–Cp": [121], "C–Re–N": [101], "Cp–Re–N": [138]}, "centre's_charge_e": {"intrinsic": 0.36, "Bader": 0.91}, "dipole_moment_D": 6.27, "highest_filled_level_eV": -4.56, "orbital_gap_eV": 3.15, "zero_point_energy_kJ_per_mol": 566.4, "entropy_at_298_K_J_per_mol_K": 478, "strongest_harmonic_infrared_bands_[cm⁻¹,km/mol]": [[857, 57], [1490, 52], [1950, 1301], [3006, 84], [3016, 120]], "atoms_Å": "Re 0.000 0.000 0.000; C 0.879 1.622 1.296; C -0.012 2.149 0.294; C -1.318 1.654 0.582; C -1.212 0.716 1.651; C 0.149 0.750 2.120; H 1.933 1.842 1.372; H 0.238 2.890 -0.449; H -2.215 1.883 0.030; H -2.028 0.184 2.113; H 0.539 0.177 2.948; C -1.185 -0.346 -1.408; O -2.026 -0.410 -2.217; C 2.586 -1.541 0.660; N 1.501 -1.570 -0.331; C 0.831 -2.879 -0.268; C 2.075 -1.390 -1.674; H 3.086 -0.575 0.616; H 2.167 -1.676 1.655; H 3.313 -2.337 0.459; H 0.371 -3.006 0.712; H 0.056 -2.925 -1.029; H 1.563 -3.681 -0.432; H 1.283 -1.455 -2.416; H 2.542 -0.408 -1.741; H 2.829 -2.165 -1.864"}}, {"species": "CO", "name": "carbon monoxide", "formula": "CO", "smiles": "[C-]#[O+]", "spin": "singlet"}], "run_times": ["search over shapes, conformers and spins, with the learned potential OrbMol-v2, 3 runs (2 to 28 atoms): 11 to 614 s each on 4 vCPUs (AMD EPYC, Intel Xeon).", "PBE0-D3(BJ) relaxations and vibrations, in the DFT code, 2 runs (26 to 28 atoms): 1,882 to 2,690 s each on 16 vCPUs (AMD EPYC, Intel Xeon).", "single points in four functionals, with PBE0's charges and bond orders, in the DFT code, 3 runs (26 to 28 atoms): 424 to 1,146 s each on 16 vCPUs (AMD EPYC).", "PBE0-D3(BJ) relaxations and vibrations, in the DFT code (2 atoms): 6 s on 4 vCPUs (AMD EPYC).", "single points in four functionals, with PBE0's charges and bond orders, in the DFT code (2 atoms): 9 s on 4 vCPUs (AMD EPYC).", "PBE0 single points without and with spin–orbit coupling, in the DFT code (28 atoms): 48 s on 16 vCPUs (AMD EPYC).", "CCSD(T) in a triple-zeta basis, and MP2 in a quadruple-zeta one, in the DFT code, 2 runs (26 to 28 atoms): 74 to 93 s each on one H200.", "PBE0 single points without and with spin–orbit coupling, in the DFT code (26 atoms): 115 s on 8 vCPUs (AMD EPYC).", "PBE0 single points without and with spin–orbit coupling, in the DFT code (2 atoms): 3 s on 4 vCPUs (AMD EPYC).", "CCSD(T) in a triple-zeta basis, and MP2 in a quadruple-zeta one, in the DFT code (2 atoms): 3 s on 4 vCPUs (AMD EPYC).", "PBE0-D3(BJ) single points of the two unrelaxed fragments, in the DFT code (26 atoms): 192 s on 8 vCPUs (AMD EPYC)."]}